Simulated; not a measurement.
{"film": "amorphous In–Ga oxide (In:Ga = 2:1)", "defect": "an oxygen vacancy", "method": "Plane-wave PAW DFT in VASP 6.6.1, with the potentials In_d, Ga_d_GW, Zn, O and H, at 450 eV, in a periodic amorphous cell of about 72 metal atoms, made self-consistent at the one k-point (¼, ¼, ¼). Each run begins with a rough one in PBEsol, which in a charged cell gives a BRMIX warning, as it starts from neutral atoms. Every run is a single point at a structure that r²SCAN relaxed in our DFT code, in a cell that a learned potential had quenched. A defect's structure is a minimum from a search about one site. It needn't be the lowest there, nor its charge the stable one. The cell has one defect for about 100 O, and a uniform background cancels any charge. Its O are matched to the perfect film's by the least movement, which also names any vacant site, and a distance from the defect is from the nearest of that site and its H. The O K edge is the absorption of X-rays by one O's 1s electron, in the dipole approximation, as the mean of three polarisations. The cell is made self-consistent, without spin, with a whole 1s electron or half of one taken from that O and from the cell, in the meta-GGA r²SCAN or LAK. With that density held, the empty levels are found at four special k-points. A line's energy is its level, plus the cost in total energy of the whole hole in the same functional, plus one constant for each method, which puts crystalline ZnO's highest peak at 537.6 eV, the median of seven published spectra, which span 1.1 eV. Lines are Gaussians, 1 eV wide at half height, and there are no vibrations or excitations of a second electron. Everything is for 528 to 548 eV. The edge is where the cross-section first reaches 0.25 Mb, the mean energy is weighted by it, and a peak is a maximum that stands out by 3% of the highest. An initial-state shift is the depth of r²SCAN's 1s level with no hole, less the mean in the perfect cell. For that, the levels of the half of the atoms that lie furthest from the defect are aligned with the perfect cell's. The O is the hydroxyl's, or at a vacancy the one within 4 Å whose level the vacancy changes most, up or down. It's compared with the O at the same site of the perfect film. A film's spectrum would be the mean over all its O. The initial-state shifts aren't corrected for the charged defect's periodic images or background. In, Ga and Zn count as bonded to O within 2.65, 2.35 and 2.5 Å, and to H within 2.45, 2.2 and 2.25, and H to O within 1.3.", "film's_making": "The film is modelled by 8 cubic, periodic and stoichiometric cells of 180 atoms, with no surface and no hydrogen of their own. A learned potential cooled each from a melt, at 10 K/ps from 1,900 to 700 K, at no pressure. r²SCAN relaxed the cells to zero pressure, though a cube keeps a shear stress of about 1 GPa, and aged them: it put a vacancy (neutral, and +2) or a proton at each O, or a hydride beside each metal atom, relaxed, undid that and relaxed again, and kept any form that was over 0.04 eV lower with no O–O or metal–metal bond. A wider search can still find lower ones. A sputtered or ALD film isn't made so, and its structure may differ.", "known_errors": "At three sites in r²SCAN with a whole hole, a 3×3×3 mesh in place of the four k-points changed the cross-section by 1% on average, and moved the edge and peaks by at most 0.1 eV, though a faint peak can come or go. No larger cell was tried, and no second code has repeated a spectrum.", "lab_check": "Six measured peaks of crystalline β-Ga₂O₃, In₂O₃ and Mg(OH)₂ were compared with our nearest ones. On the scale that we had fixed beforehand, from the highest peaks of ZnO and MgO, r²SCAN's with a whole hole were 1.0 eV off on average, or 30% of the peaks' spacing, which misses our bar of 15%. That matched different peaks of MgO, so after seeing the spectra we set the scale here on ZnO alone. On it the miss is 0.5 eV (15%) with a whole hole in either functional, which is no fresh test. Half a hole does as well on the oxides, but gives no separate first peak in the hydroxide. The heights weren't checked, and we found no measured spectrum of a film like these or of a defect.", "series": "O K edges: oxygen vacancies in amorphous In–Ga oxide (In:Ga = 2:1)", "cell": {"name": "cell 4, site 168", "atoms_with_no_defect": "In48 Ga24 O108", "side_Å": 13.19, "film's_density_g/cm³": 6.44}, "charge": "+2", "metals_about_the_vacant_site_in_the_perfect_film": "InGa2", "atoms_within_4_Å_of_the_defect_or_described_below,_by_their_numbers_in_this_cell,_xyz_in_Å": "the vacant site: 0.00 0.00 0.00; Ga 69: 0.55 0.29 2.02; In 34: 1.17 -1.12 -1.50; O 145: -0.22 -1.49 1.72; O 87: -1.25 0.81 1.99; Ga 71: -2.03 -0.82 1.35; O 115: -0.62 -0.48 -2.47; O 170: 1.81 1.43 1.30; Ga 55: -2.08 0.51 -1.79; O 91: -2.83 -0.07 -0.20; O 72: 0.09 -2.87 -0.89; O 146: 2.95 -0.32 -0.87; O 116: 0.00 3.21 0.00; O 176: 2.64 -2.05 1.02; O 150: -1.85 2.25 -2.02; In 42: 0.14 2.99 -2.03; O 126: -2.63 -2.50 0.71; O 168: 1.81 -0.23 3.26; In 21: 1.11 -3.44 1.01; O 147: 2.00 0.04 -3.22; O 125: 2.26 2.62 -1.65; In 20: 2.17 3.30 0.35", "about_this_form": ["The film doesn't go back once this defect is undone, so its changes include a lasting rearrangement."], "O": "atom 87", "is": "the most changed O within 4 Å", "neighbours_(and_how_many_O_each_metal_has)": "Ga at 1.87 Å (4 O), Ga at 1.92 Å (5 O), In at 2.10 Å (6 O)", "from_the_defect_Å": 2.48, "in_the_perfect_film": "Ga at 1.83 Å (5 O), In at 2.03 Å (5 O), In at 2.14 Å (5 O)", "moved_from_there_Å": 0.9, "initial-state_shift_in_r²SCAN_eV": 0.29, "of_which_the_change_from_the_perfect_film_eV": 0.76, "absorption_in_the_perfect_film": {"cross-section_in_Mb_at_every_0.5_eV_from_528_eV": {"r²SCAN, whole hole": "0.00 0.00 0.00 0.00 0.00 0.01 0.04 0.10 0.24 0.46 0.65 0.68 0.76 0.82 0.71 0.67 0.75 0.86 0.93 0.92 0.87 0.75 0.63 0.59 0.65 0.73 0.67 0.55 0.45 0.35 0.31 0.28 0.27 0.26 0.26 0.27 0.29 0.33 0.36 0.35 0.32", "r²SCAN, half a hole": "0.00 0.00 0.00 0.00 0.01 0.03 0.07 0.15 0.27 0.44 0.55 0.62 0.69 0.71 0.66 0.64 0.75 0.96 1.10 1.13 1.07 0.90 0.75 0.72 0.86 0.96 0.91 0.78 0.60 0.49 0.42 0.36 0.33 0.31 0.30 0.31 0.35 0.40 0.40 0.38 0.36", "LAK, whole hole": "0.00 0.00 0.00 0.00 0.00 0.01 0.04 0.11 0.25 0.47 0.66 0.68 0.75 0.82 0.70 0.66 0.75 0.85 0.90 0.89 0.80 0.67 0.59 0.58 0.64 0.72 0.66 0.54 0.45 0.35 0.30 0.28 0.27 0.27 0.26 0.26 0.28 0.32 0.35 0.33 0.31"}, "peaks_in_eV_(and_Mb)": {"r²SCAN, whole hole": "534.4 (0.82), 537.1 (0.93), 540.5 (0.73), 547.1 (0.36)", "r²SCAN, half a hole": "534.3 (0.71), 537.5 (1.13), 540.5 (0.96), 546.7 (0.40)", "LAK, whole hole": "534.4 (0.82), 537.1 (0.90), 540.5 (0.72), 547.0 (0.35)"}, "edge_eV": {"r²SCAN, whole hole": 532.03, "r²SCAN, half a hole": 531.94, "LAK, whole hole": 532.0}, "mean_energy_eV": {"r²SCAN, whole hole": 538.6, "r²SCAN, half a hole": 538.95, "LAK, whole hole": 538.56}}, "absorption_with_the_defect": {"cross-section_in_Mb_at_every_0.5_eV_from_528_eV": {"r²SCAN, whole hole": "0.00 0.00 0.00 0.00 0.00 0.01 0.03 0.09 0.21 0.39 0.60 0.95 1.33 1.30 1.01 0.75 0.62 0.58 0.53 0.46 0.52 0.62 0.64 0.59 0.49 0.45 0.52 0.59 0.63 0.58 0.47 0.43 0.45 0.45 0.41 0.36 0.32 0.35 0.39 0.40 0.38", "r²SCAN, half a hole": "0.00 0.00 0.00 0.00 0.01 0.02 0.06 0.13 0.22 0.30 0.43 0.69 1.10 1.38 1.32 1.09 0.87 0.72 0.63 0.61 0.68 0.74 0.73 0.64 0.55 0.57 0.62 0.69 0.76 0.70 0.59 0.57 0.58 0.55 0.48 0.40 0.39 0.43 0.47 0.45 0.42", "LAK, whole hole": "0.00 0.00 0.00 0.00 0.00 0.01 0.04 0.11 0.23 0.41 0.61 0.97 1.31 1.26 0.97 0.72 0.60 0.58 0.52 0.45 0.52 0.61 0.62 0.56 0.46 0.43 0.49 0.54 0.57 0.54 0.46 0.43 0.44 0.44 0.41 0.36 0.32 0.34 0.38 0.40 0.38"}, "peaks_in_eV_(and_Mb)": {"r²SCAN, whole hole": "534.2 (1.37), 538.9 (0.65), 542.0 (0.63)", "r²SCAN, half a hole": "534.6 (1.39), 538.7 (0.74), 542.0 (0.76), 547.1 (0.47)", "LAK, whole hole": "534.2 (1.34), 538.7 (0.63), 542.0 (0.57)"}, "edge_eV": {"r²SCAN, whole hole": 532.13, "r²SCAN, half a hole": 532.18, "LAK, whole hole": 532.06}, "mean_energy_eV": {"r²SCAN, whole hole": 538.76, "r²SCAN, half a hole": 539.06, "LAK, whole hole": 538.71}}, "change_from_the_perfect_film_eV": {"edge": {"r²SCAN, whole hole": 0.1, "r²SCAN, half a hole": 0.24, "LAK, whole hole": 0.06}, "mean energy": {"r²SCAN, whole hole": 0.16, "r²SCAN, half a hole": 0.11, "LAK, whole hole": 0.16}}, "run_times": ["r²SCAN ground state, with core levels and field gradients, in VASP, 2 runs (179 to 180 atoms): 619 to 1,107 s each on 16 vCPUs (AMD EPYC, Intel Xeon).", "r²SCAN single point with a core hole, and its absorption at that density, in VASP, 2 runs (179 to 180 atoms): 1,921 to 2,371 s each on 16 vCPUs (Intel Xeon).", "r²SCAN single point with half a core hole, and its absorption at that density, in VASP, 2 runs (179 to 180 atoms): 2,434 to 2,707 s each on 16 vCPUs (AMD EPYC, Intel Xeon).", "LAK single point with a core hole, and its absorption at that density, in VASP, 2 runs (179 to 180 atoms): 2,317 to 2,384 s each on 16 vCPUs (Intel Xeon).", "LAK ground state, with core levels and field gradients, in VASP, 2 runs (179 to 180 atoms): 707 to 1,007 s each on 16 vCPUs (AMD EPYC, Intel Xeon)."]}